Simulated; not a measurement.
{"formula": "C14H15N5S2", "space_group": "P-1", "property": "effective masses", "method": {"name": "r²SCAN+rVV10 without spin–orbit coupling or phonons, as the bare bands' conductivity masses, averaged over each edge's carriers at 300 K", "program": "The DFT code and BoltzTraP2 26.3.1"}, "notes": ["A carrier's mass is the harmonic mean over directions.", "The distance to the next band is the least at one k-point, among the states within 0.1 eV of the edge.", "A density-of-states mass gives the effective density of states at 300 K, and can lie under the conductivity mass where a band isn't parabolic.", "Values are capped at 50 mₑ. A heavier mass is only rough, and the interpolation's noise can make it far too light.", "Coordinates of k are in the reciprocal axes of the conventional cell.", "The remaining notes are on the crystal's structure and ground state.", "In a crystal of molecules, the gap in r²SCAN+rVV10 was typically 35 to 45% narrower than by G₀W₀ in our tests."], "caution": "Some of these results are doubtful; see the notes after them.", "values": {"electron_mass_mₑ": 10, "electron_masses_by_direction_mₑ": {"at 21° from [110]": 5.0, "at 18° from a": 14, "at 4° from the normal to the ab plane": 45}, "electron_density_of_states_mass_mₑ": 6.2, "effective_density_of_conduction_states_at_300_K_per_cm3": 3.9e+20, "conduction_bottom_at": "zone-boundary point k = (0, 0, 0.5)", "distance_to_the_next_conduction_band_eV": 0.09, "hole_mass_mₑ": 26, "hole_masses_by_direction_mₑ": {"at 23° from the normal to the ac plane": 13, "at 9° from [01−1]": 39, "at 15° from a": "over 50"}, "hole_density_of_states_mass_mₑ": 14, "effective_density_of_valence_states_at_300_K_per_cm3": 1.4e+21, "valence_top_at": "near k = (0.33, −0.4, 0.07)", "distance_to_the_next_valence_band_eV": 0.0}, "structure": {"cell": {"a": 6.905, "b": 7.798, "c": 14.072, "alpha": 106.81, "beta": 89.43, "gamma": 95.58}, "sites": [["C", "2i", 0.0319, 0.4115, 0.338], ["C", "2i", 0.0485, 0.159, 0.4025], ["C", "2i", 0.1291, 0.269, 0.3472], ["C", "2i", 0.1293, 0.8084, 0.552], ["C", "2i", 0.1461, 0.5541, 0.6161], ["C", "2i", 0.1645, 0.7579, 0.1911], ["C", "2i", 0.2262, 0.6662, 0.5616], ["C", "2i", 0.2178, 0.8792, 0.893], ["C", "2i", 0.224, 0.0081, 0.8422], ["C", "2i", 0.2627, 0.0987, 0.04], ["C", "2i", 0.2598, 0.2287, 0.9894], ["C", "2i", 0.252, 0.4011, 0.6264], ["C", "2i", 0.2751, 0.4239, 0.0427], ["C", "2i", 0.4497, 0.6876, 0.2687], ["H", "2i", 0.096, 0.4981, 0.2957], ["H", "2i", 0.0593, 0.6844, 0.1333], ["H", "2i", 0.0933, 0.792, 0.2628], ["H", "2i", 0.1264, 0.0492, 0.4098], ["H", "2i", 0.1944, 0.8931, 0.509], ["H", "2i", 0.1539, 0.2914, 0.6387], ["H", "2i", 0.223, 0.883, 0.1769], ["H", "2i", 0.2691, 0.2456, 0.3127], ["H", "2i", 0.1946, 0.7371, 0.8532], ["H", "2i", 0.2124, 0.9701, 0.7618], ["H", "2i", 0.27, 0.4784, 0.9116], ["H", "2i", 0.2817, 0.139, 0.1201], ["H", "2i", 0.2792, 0.6712, 0.013], ["H", "2i", 0.3388, 0.3459, 0.5617], ["H", "2i", 0.3646, 0.6409, 0.5254], ["N", "2i", 0.2418, 0.9239, 0.9917], ["N", "2i", 0.245, 0.1832, 0.8906], ["N", "2i", 0.2663, 0.5347, 0.9861], ["N", "2i", 0.2955, 0.4622, 0.1386], ["N", "2i", 0.319, 0.6436, 0.1925], ["S", "2i", 0.415, 0.4945, 0.7336], ["S", "2i", 0.4774, 0.8874, 0.3527]], "relaxed_in": "r²SCAN+rVV10", "starting_structure": "a measured one from the Crystallography Open Database"}, "ground_state": {"method": "r²SCAN+rVV10", "program": "dft", "energy_above_hull_meV_per_atom": 237, "magnetic_order": "none"}, "notes_on_the_results": {"notes": ["Holes, whose edge lies at a point near k = (0.33, −0.4, 0.07): 13.4 mₑ at 23° from the normal to the ac plane, 38.9 at 9° from [01−1] and 73 at 15° from a, with a harmonic mean of 26.4. Their density-of-states mass, with all bands and valleys, is 14.4 mₑ. At the edge's own wavevector, the next band lies 0.04 eV lower. Among the states within 0.1 eV of the edge, that vertical distance falls to zero.", "HSE06 puts the valence top at zone-boundary point k = (0.5, −0.5, 0.5), so the holes' masses may differ from these.", "The remaining notes are on the crystal's structure and ground state.", "Its volume ends 7% smaller than in the measured structure from which it began. The calculation leaves out thermal and zero-point expansion."], "on_the_method": {"known_error": "We have no test on crystals of molecules or on bands as narrow as its electrons' and holes', whose masses depend strongly on the functional, and whose real carriers often hop as small polarons."}}, "run_times": {"this_property": ["r²SCAN+rVV10 single point with band energies, 5 runs (72 atoms, 18 k-points): from 20 s (bands at 1 k-point) to 91 s (bands at 320 k-points) on 16 vCPUs (Intel Xeon), summing to 4.4 min.", "BoltzTraP2, band interpolation and Boltzmann transport (72 atoms, 6 bands, 255 irreducible k-points): 2 s on 4 vCPUs (AMD EPYC).", "Together these used 70 vCPU-minutes."]}}